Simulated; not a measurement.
{"formula": "Y3IrPd2In3", "space_group": "P-62m", "property": "orbital make-up of the electronic states", "method": {"name": "r²SCAN, with Löwdin's projections of the states", "program": "our DFT code", "known_error": "In our tests on 61 crystals, our DFT code and VASP agreed within 0.05 eV on a centre and 1 point on a share nine times in ten, but another choice of orbitals often changes a share by 10 to 60% of itself, and typically moves a centre by 0.1 eV, or by 0.3 for an early metal's d and 0.7 for a metal's p."}, "notes": ["Our DFT code projects the states on free atoms' orbitals, made orthogonal by Löwdin's method, and our own script averages over energy, so counts and shares are approximate.", "A shell's centre is the mean energy of the middle 80% of its filled states, over all its element's atoms, and its marks are the means around their 10% and 90% points. Its count includes its share of the bonds, so a formally empty shell has one too.", "Energies are from the Fermi level, and states are counted down to −12 eV, or −17 for Y 4d, In 5s and In 5p. A shell may have gaps between its marks, so its centre is a mean and needn't be a level. Weight in a distant band can pull a mark far out, and the centre too.", "Densities of states are of both spins, and are converged to about 5%, except beside narrow peaks and in dips. Those at the Fermi level are averaged over about 0.1 eV, so beside a steep edge they take in its tail.", "The rest of the states lies in shells that aren't named, such as most elements' outer s, or in no orbital, as between the atoms. Most metals' empty p shells aren't projected on, so their neighbours' counts and shares take in part of that weight.", "The d shell of Y is wide enough to take in part of the neighbours' states, so its weight in the filled states and at the Fermi level can be too high.", "These states are calculated without spin–orbit coupling, which would split In 5p and Ir 5d."], "structure": {"cell": {"a": 7.554, "c": 3.958}, "sites": [["Y", "3f", 0.4004, 0, 0], ["Ir", "1a", 0, 0, 0], ["Pd", "2d", "1/3", "2/3", 0.5], ["In", "3g", 0.7439, 0, 0.5]], "relaxed_in": "r²SCAN", "starting_structure": "a calculated one from the Open Quantum Materials Database"}, "values": {"filled_shells": {"Y 4d": {"electrons_per_atom": 2.0, "centre_eV": -2.33, "lower_mark_eV": -5.5, "upper_mark_eV": -0.2}, "Ir 5d": {"electrons_per_atom": 8.1, "centre_eV": -2.36, "lower_mark_eV": -4.0, "upper_mark_eV": -1.1}, "Pd 4d": {"electrons_per_atom": 9.3, "centre_eV": -3.37, "lower_mark_eV": -4.0, "upper_mark_eV": -2.5}, "In 5s": {"electrons_per_atom": 1.1, "centre_eV": -5.93, "lower_mark_eV": -8.0, "upper_mark_eV": -1.9}, "In 5p": {"electrons_per_atom": 2.2, "centre_eV": -2.62, "lower_mark_eV": -5.6, "upper_mark_eV": -0.4}}, "states_at_the_fermi_level_per_eV_per_atom": 0.72, "mean_states_per_eV_per_atom_in_ranges_from_the_fermi_level": {"−1.5 to 0 eV": 0.53, "−0.3 to 0 eV": 0.67, "0 to 0.3 eV": 0.81, "0 to 1.5 eV": 0.5}, "shares_at_the_fermi_level_percent": {"Y 4d": 46, "In 5p": 29, "Ir 5d": 7, "Pd 4d": 5, "In 5s": 1, "the rest": 11}, "states_at_the_fermi_level_per_eV_per_atom_of_its_element": {"Y 4d": 1.0, "Ir 5d": 0.47, "Pd 4d": 0.15, "In 5s": 0.032, "In 5p": 0.63}}, "ground_state": {"method": "r²SCAN", "program": "our DFT code", "energy_above_hull_meV_per_atom": 24, "magnetic_order": "none"}, "notes_on_the_results": {"notes": ["Within 1.5 eV of the Fermi level the density of states, per eV and atom and averaged over about 0.1 eV, is highest (0.84) at +0.15 eV. It stays above half of that from −1.08 to +0.78 eV. Within 1.5 eV of the Fermi level it is lowest (0.29) at +1.05 eV."]}, "run_times": {"this_property": ["Our DFT code, r²SCAN single point with density of states (9 atoms, 324 k-points, 1,700-point k-mesh for the density of states): 24 s on 16 vCPUs (AMD EPYC)."]}}